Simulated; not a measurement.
{"formula": "RbKAs2O6", "space_group": "C2/c", "property": "Bader charges", "method": {"name": "r²SCAN, with Bader's analysis of the density", "program": "our DFT code", "known_error": "In our tests on over 100 crystals, our DFT code's and VASP's mean charges of an element differed by 0.01 e in the median, and by about 0.3 e at most, in perchlorates, where our DFT code's match a calculation with all the electrons."}, "notes": ["A Bader charge is not an oxidation state: in a salt it's usually smaller, and in an alloy it also counts how the atoms share the space.", "Our own script averages the atoms' charges, and gives any maximum of the density on a bond between two like atoms of a non-metal or metalloid to those atoms.", "The remaining notes are on the crystal's structure and ground state.", "The gap in r²SCAN is typically 20 to 30% too narrow, by our tests."], "structure": {"cell": {"a": 11.554, "b": 11.601, "c": 5.033, "beta": 89.99}, "sites": [["Rb", "4e", 0, 0.1856, 0.25], ["K", "4e", 0, 0.6102, 0.25], ["As", "8f", 0.233, 0.0877, 0.7808], ["O", "8f", 0.1254, 0.4046, 0.2356], ["O", "8f", 0.1463, 0.1968, 0.7298], ["O", "8f", 0.1854, 0.0332, 0.092]], "relaxed_in": "r²SCAN", "starting_structure": "a calculated one from the Alexandria database"}, "values": {"mean_charges_e": {"Rb": 0.89, "K": 0.89, "As": 2.77, "O": -1.22}, "mean_basin_volumes_Å3": {"Rb": 25.1, "K": 18.8, "As": 8.6, "O": 17.7}}, "ground_state": {"method": "r²SCAN", "program": "our DFT code", "energy_above_hull_meV_per_atom": 6, "magnetic_order": "none"}, "run_times": {"this_property": ["Our DFT code, r²SCAN single point with Bader charges (20 atoms, 135 k-points): 11 s on 16 vCPUs (Intel Xeon)."]}}